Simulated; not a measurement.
{"material": "amorphous Mg₀.₆Y₀.₄O₁.₂ on GaN", "family": "amorphous insulators on GaN and silicon carbide", "design": {"channel": "GaN", "host": "Mg", "guest": "Y", "share": 0.4, "nitrogen": 0}, "what": "one periodic stack of amorphous Mg₀.₆Y₀.₄O₁.₂ and GaN(0001), with two interfaces", "formula": "Ga120Mg33Y22H18N120O75", "method": "Quenched from the melt with the learned potential PET-MAD, and partly relaxed in r²SCAN with the channel's inner planes held. The barriers use this stack's line-up, HSE06 edges for the channel, and dielectric-dependent PBE0 edges for the vibrating glass. The channel is two mirrored halves, whose backs are capped with hydrogen and face each other across a gap.", "check_against_measurements": {"summary": "Barriers for holes were compared with 18 photoemission values from three groups, mostly of simple oxides on GaN. A change of insulator within one group's values was 0.63 eV off, against 1.03 eV for predicting no change, but among the metal oxides alone it was hardly better than predicting no change. Barriers for electrons failed the same check (1.6 eV off, no better than no change), and oxynitrides, the interface's own dipole and the other properties are unchecked.", "properties": {"barrier for holes": {"bar": "missed, with an error in a change of 0.63 eV, where 0.5 was allowed and predicting no change gives 1.03", "least_change_taken_as_resolved": "0.65 eV"}}, "failed": {"barrier for electrons": "an error in a change of 1.63 eV, against a bar of 0.50 and 1.60 for predicting no change"}}, "caveats": ["The hybrid's gaps of these glasses can miss those of real films by about 2 eV either way. Silica's is 9.9 eV against a measured 8.9 (Afanas'ev and Stesmans, 2000), and MgO's barriers on GaN are 2.3 eV for holes and 0.1 for electrons, against a measured 1.2 and 2.8 (Supardan and colleagues, 2019)."], "why_null": "On GaN, this method put the conduction edge about 3 eV too low for MgO, and 1.5 eV too high for an oxide of Al and Ti, so it gives no barrier for electrons for insulators like those.", "caution": "Some of these results are doubtful; see the notes after them.", "against_photoemission": "This very pair wasn't compared. In the check's MgO on GaN, the insulator's conduction edge over the channel's valence edge is 2.91 eV below one group's measured value, and the barrier for holes is 1.12 eV above one group's measured value. This design may miss by another amount.", "quench_ps": 13.8, "barriers_ev": {"electrons": null, "holes": 1.506}, "r2scan_gap_at_one_k_point_ev": 2.354, "largest_force_left_ev_angstrom": 0.129, "structure_from_learned_potential": {"lattice_angstrom": [[9.567, 5.524, 0.0], [-9.567, 5.524, 0.0], [0.0, 0.0, 47.235]], "sites_fractional": [["Ga", 0.9984, 0.4957, 0.5935], ["Ga", 0.1625, 0.8281, 0.5926], ["Ga", 0.9999, 0.9981, 0.5948], ["Ga", 0.1669, 0.3322, 0.5948], ["Ga", 0.3325, 0.6632, 0.5938], ["Ga", 0.3328, 0.1703, 0.5927], ["Ga", 0.4991, 0.4979, 0.5942], ["Ga", 0.6716, 0.8304, 0.5933], ["Ga", 0.5046, 0.0008, 0.592], ["Ga", 0.6673, 0.333, 0.5951], ["Ga", 0.8356, 0.6645, 0.5944], ["Ga", 0.8312, 0.1595, 0.5945], ["N", 0.1662, 0.6632, 0.5802], ["N", 0.3325, 0.9993, 0.5811], ["N", 0.1646, 0.1656, 0.5804], ["N", 0.3328, 0.4975, 0.5804], ["N", 0.5019, 0.83, 0.5806], ["N", 0.5012, 0.3332, 0.5802], ["N", 0.6673, 0.6623, 0.5805], ["N", 0.8343, 0.9964, 0.5798], ["N", 0.6698, 0.1686, 0.5803], ["N", 0.8338, 0.4983, 0.5804], ["N", 0.999, 0.832, 0.5801], ["N", 0.9991, 0.3292, 0.5809], ["Ga", 0.1665, 0.6659, 0.5389], ["Ga", 0.333, 0.0, 0.5391], ["Ga", 0.1658, 0.1665, 0.5391], ["Ga", 0.3332, 0.4993, 0.5391], ["Ga", 0.5004, 0.8324, 0.539], ["Ga", 0.5008, 0.3338, 0.539], ["Ga", 0.6669, 0.6659, 0.5392], ["Ga", 0.8338, 0.9998, 0.5389], ["Ga", 0.668, 0.1679, 0.5391], ["Ga", 0.8333, 0.4998, 0.5392], ["Ga", 0.9993, 0.8333, 0.539], ["Ga", 1.0, 0.3326, 0.5394], ["N", 0.0, 0.5, 0.5255], ["N", 0.1667, 0.8333, 0.5255], ["N", 0.0, 0.0, 0.5255], ["N", 0.1667, 0.3333, 0.5255], ["N", 0.3333, 0.6667, 0.5255], ["N", 0.3333, 0.1667, 0.5255], ["N", 0.5, 0.5, 0.5255], ["N", 0.6667, 0.8333, 0.5255], ["N", 0.5, 0.0, 0.5255], ["N", 0.6667, 0.3333, 0.5255], ["N", 0.8333, 0.6667, 0.5255], ["N", 0.8333, 0.1667, 0.5255], ["Ga", 0.0, 0.5, 0.484], ["Ga", 0.1667, 0.8333, 0.484], ["Ga", 0.0, 0.0, 0.484], ["Ga", 0.1667, 0.3333, 0.484], ["Ga", 0.3333, 0.6667, 0.484], ["Ga", 0.3333, 0.1667, 0.484], ["Ga", 0.5, 0.5, 0.484], ["Ga", 0.6667, 0.8333, 0.484], ["Ga", 0.5, 0.0, 0.484], ["Ga", 0.6667, 0.3333, 0.484], ["Ga", 0.8333, 0.6667, 0.484], ["Ga", 0.8333, 0.1667, 0.484], ["N", 0.1667, 0.6667, 0.4705], ["N", 0.3333, 1.0, 0.4705], ["N", 0.1667, 0.1667, 0.4705], ["N", 0.3333, 0.5, 0.4705], ["N", 0.5, 0.8333, 0.4705], ["N", 0.5, 0.3333, 0.4705], ["N", 0.6667, 0.6667, 0.4705], ["N", 0.8333, 1.0, 0.4705], ["N", 0.6667, 0.1667, 0.4705], ["N", 0.8333, 0.5, 0.4705], ["N", 0.0, 0.8333, 0.4705], ["N", 1.0, 0.3333, 0.4705], ["Ga", 0.1667, 0.6667, 0.429], ["Ga", 0.3333, 1.0, 0.429], ["Ga", 0.1667, 0.1667, 0.429], ["Ga", 0.3333, 0.5, 0.429], ["Ga", 0.5, 0.8333, 0.429], ["Ga", 0.5, 0.3333, 0.429], ["Ga", 0.6667, 0.6667, 0.429], ["Ga", 0.8333, 1.0, 0.429], ["Ga", 0.6667, 0.1667, 0.429], ["Ga", 0.8333, 0.5, 0.429], ["Ga", 0.0, 0.8333, 0.429], ["Ga", 1.0, 0.3333, 0.429], ["N", 0.0, 0.5, 0.4155], ["N", 0.1667, 0.8333, 0.4155], ["N", 0.0, 0.0, 0.4155], ["N", 0.1667, 0.3333, 0.4155], ["N", 0.3333, 0.6667, 0.4155], ["N", 0.3333, 0.1667, 0.4155], ["N", 0.5, 0.5, 0.4155], ["N", 0.6667, 0.8333, 0.4155], ["N", 0.5, 0.0, 0.4155], ["N", 0.6667, 0.3333, 0.4155], ["N", 0.8333, 0.6667, 0.4155], ["N", 0.8333, 0.1667, 0.4155], ["Ga", 0.0, 0.5, 0.3741], ["Ga", 0.1667, 0.8333, 0.3741], ["Ga", 0.0, 0.0, 0.3741], ["Ga", 0.1667, 0.3333, 0.3741], ["Ga", 0.3333, 0.6667, 0.3741], ["Ga", 0.3333, 0.1667, 0.3741], ["Ga", 0.5, 0.5, 0.3741], ["Ga", 0.6667, 0.8333, 0.3741], ["Ga", 0.5, 0.0, 0.3741], ["Ga", 0.6667, 0.3333, 0.3741], ["Ga", 0.8333, 0.6667, 0.3741], ["Ga", 0.8333, 0.1667, 0.3741], ["N", 0.1667, 0.6667, 0.3605], ["N", 0.3333, 1.0, 0.3605], ["N", 0.1667, 0.1667, 0.3605], ["N", 0.3333, 0.5, 0.3605], ["N", 0.5, 0.8333, 0.3605], ["N", 0.5, 0.3333, 0.3605], ["N", 0.6667, 0.6667, 0.3605], ["N", 0.8333, 1.0, 0.3605], ["N", 0.6667, 0.1667, 0.3605], ["N", 0.8333, 0.5, 0.3605], ["N", 0.0, 0.8333, 0.3605], ["N", 1.0, 0.3333, 0.3605], ["H", 0.3333, 1.0, 0.3389], ["H", 0.1667, 0.1667, 0.3389], ["H", 0.3333, 0.5, 0.3389], ["H", 0.5, 0.8333, 0.3389], ["H", 0.6667, 0.6667, 0.3389], ["H", 0.6667, 0.1667, 0.3389], ["H", 0.8333, 0.5, 0.3389], ["H", 0.0, 0.8333, 0.3389], ["H", 1.0, 0.3333, 0.3389], ["Ga", 0.0026, 0.5011, 0.0008], ["Ga", 0.1707, 0.8364, 0.9993], ["Ga", 0.9986, 0.0009, 0.0077], ["Ga", 0.1698, 0.3366, 0.001], ["Ga", 0.3305, 0.668, 0.9986], ["Ga", 0.3314, 0.167, 0.0006], ["Ga", 0.4987, 0.5045, 0.9992], ["Ga", 0.6643, 0.8336, 0.9985], ["Ga", 0.4987, 0.0025, 0.9963], ["Ga", 0.667, 0.3355, 0.0013], ["Ga", 0.8335, 0.6686, 0.9986], ["Ga", 0.8297, 0.1681, 0.0011], ["N", 0.1657, 0.669, 0.014], ["N", 0.3355, 0.0024, 0.0133], ["N", 0.1658, 0.1674, 0.0147], ["N", 0.3352, 0.5041, 0.0139], ["N", 0.499, 0.8365, 0.012], ["N", 0.4987, 0.3371, 0.0133], ["N", 0.6672, 0.6689, 0.0129], ["N", 0.8306, 0.9998, 0.014], ["N", 0.6622, 0.1663, 0.0138], ["N", 0.8351, 0.5034, 0.0136], ["N", 0.0007, 0.8338, 0.0132], ["N", 0.9996, 0.333, 0.0142], ["Ga", 0.1671, 0.6668, 0.0548], ["Ga", 0.3347, 0.0001, 0.0545], ["Ga", 0.1684, 0.1685, 0.0562], ["Ga", 0.3344, 0.5015, 0.0549], ["Ga", 0.4994, 0.8341, 0.0538], ["Ga", 0.5001, 0.3345, 0.0547], ["Ga", 0.6666, 0.6668, 0.0543], ["Ga", 0.8309, 0.9996, 0.0558], ["Ga", 0.6648, 0.1658, 0.0548], ["Ga", 0.8338, 0.5005, 0.0548], ["Ga", 0.0002, 0.831, 0.0554], ["Ga", 1.0, 0.3335, 0.0551], ["N", 0.0, 0.5, 0.0685], ["N", 0.1667, 0.8333, 0.0685], ["N", 0.0, 0.0, 0.0685], ["N", 0.1667, 0.3333, 0.0685], ["N", 0.3333, 0.6667, 0.0685], ["N", 0.3333, 0.1667, 0.0685], ["N", 0.5, 0.5, 0.0685], ["N", 0.6667, 0.8333, 0.0685], ["N", 0.5, 0.0, 0.0685], ["N", 0.6667, 0.3333, 0.0685], ["N", 0.8333, 0.6667, 0.0685], ["N", 0.8333, 0.1667, 0.0685], ["Ga", 0.0, 0.5, 0.11], ["Ga", 0.1667, 0.8333, 0.11], ["Ga", 0.0, 0.0, 0.11], ["Ga", 0.1667, 0.3333, 0.11], ["Ga", 0.3333, 0.6667, 0.11], ["Ga", 0.3333, 0.1667, 0.11], ["Ga", 0.5, 0.5, 0.11], ["Ga", 0.6667, 0.8333, 0.11], ["Ga", 0.5, 0.0, 0.11], ["Ga", 0.6667, 0.3333, 0.11], ["Ga", 0.8333, 0.6667, 0.11], ["Ga", 0.8333, 0.1667, 0.11], ["N", 0.1667, 0.6667, 0.1235], ["N", 0.3333, 1.0, 0.1235], ["N", 0.1667, 0.1667, 0.1235], ["N", 0.3333, 0.5, 0.1235], ["N", 0.5, 0.8333, 0.1235], ["N", 0.5, 0.3333, 0.1235], ["N", 0.6667, 0.6667, 0.1235], ["N", 0.8333, 1.0, 0.1235], ["N", 0.6667, 0.1667, 0.1235], ["N", 0.8333, 0.5, 0.1235], ["N", 0.0, 0.8333, 0.1235], ["N", 1.0, 0.3333, 0.1235], ["Ga", 0.1667, 0.6667, 0.165], ["Ga", 0.3333, 1.0, 0.165], ["Ga", 0.1667, 0.1667, 0.165], ["Ga", 0.3333, 0.5, 0.165], ["Ga", 0.5, 0.8333, 0.165], ["Ga", 0.5, 0.3333, 0.165], ["Ga", 0.6667, 0.6667, 0.165], ["Ga", 0.8333, 1.0, 0.165], ["Ga", 0.6667, 0.1667, 0.165], ["Ga", 0.8333, 0.5, 0.165], ["Ga", 0.0, 0.8333, 0.165], ["Ga", 1.0, 0.3333, 0.165], ["N", 0.0, 0.5, 0.1785], ["N", 0.1667, 0.8333, 0.1785], ["N", 0.0, 0.0, 0.1785], ["N", 0.1667, 0.3333, 0.1785], ["N", 0.3333, 0.6667, 0.1785], ["N", 0.3333, 0.1667, 0.1785], ["N", 0.5, 0.5, 0.1785], ["N", 0.6667, 0.8333, 0.1785], ["N", 0.5, 0.0, 0.1785], ["N", 0.6667, 0.3333, 0.1785], ["N", 0.8333, 0.6667, 0.1785], ["N", 0.8333, 0.1667, 0.1785], ["Ga", 0.0, 0.5, 0.2199], ["Ga", 0.1667, 0.8333, 0.2199], ["Ga", 0.0, 0.0, 0.2199], ["Ga", 0.1667, 0.3333, 0.2199], ["Ga", 0.3333, 0.6667, 0.2199], ["Ga", 0.3333, 0.1667, 0.2199], ["Ga", 0.5, 0.5, 0.2199], ["Ga", 0.6667, 0.8333, 0.2199], ["Ga", 0.5, 0.0, 0.2199], ["Ga", 0.6667, 0.3333, 0.2199], ["Ga", 0.8333, 0.6667, 0.2199], ["Ga", 0.8333, 0.1667, 0.2199], ["N", 0.1667, 0.6667, 0.2335], ["N", 0.3333, 1.0, 0.2335], ["N", 0.1667, 0.1667, 0.2335], ["N", 0.3333, 0.5, 0.2335], ["N", 0.5, 0.8333, 0.2335], ["N", 0.5, 0.3333, 0.2335], ["N", 0.6667, 0.6667, 0.2335], ["N", 0.8333, 1.0, 0.2335], ["N", 0.6667, 0.1667, 0.2335], ["N", 0.8333, 0.5, 0.2335], ["N", 0.0, 0.8333, 0.2335], ["N", 1.0, 0.3333, 0.2335], ["H", 0.3333, 1.0, 0.2551], ["H", 0.1667, 0.1667, 0.2551], ["H", 0.3333, 0.5, 0.2551], ["H", 0.5, 0.8333, 0.2551], ["H", 0.6667, 0.6667, 0.2551], ["H", 0.6667, 0.1667, 0.2551], ["H", 0.8333, 0.5, 0.2551], ["H", 0.0, 0.8333, 0.2551], ["H", 1.0, 0.3333, 0.2551], ["O", 0.362, 0.5283, 0.7411], ["Mg", 0.6826, 0.996, 0.9422], ["Mg", 0.8335, 0.4928, 0.6536], ["O", 0.4667, 0.1452, 0.6881], ["Y", 0.1502, 0.6741, 0.9329], ["Y", 0.0068, 0.5944, 0.8194], ["O", 0.769, 0.24, 0.7398], ["Y", 0.3009, 0.0258, 0.9312], ["O", 0.9925, 0.4873, 0.633], ["O", 0.0736, 0.3377, 0.9111], ["O", 0.506, 0.9973, 0.6308], ["O", 0.3278, 0.1756, 0.9623], ["O", 0.3661, 0.4169, 0.8935], ["O", 0.7996, 0.4128, 0.807], ["O", 0.7217, 0.1284, 0.9095], ["O", 0.6556, 0.6859, 0.7294], ["O", 0.9958, 0.4891, 0.9614], ["O", 0.3015, 0.1691, 0.8304], ["Mg", 0.7236, 0.2069, 0.8168], ["O", 0.497, 0.5038, 0.6336], ["Mg", 0.0059, 0.9293, 0.7699], ["O", 0.1679, 0.9904, 0.6797], ["O", 0.5041, 0.2274, 0.9159], ["Y", 0.8577, 0.0247, 0.8485], ["Mg", 0.4079, 0.355, 0.8131], ["O", 0.8612, 0.6335, 0.8444], ["Mg", 0.3349, 0.4981, 0.6547], ["Y", 0.3348, 0.0026, 0.6503], ["Mg", 0.6222, 0.0465, 0.8743], ["O", 0.6959, 0.9768, 0.6855], ["Y", 0.6854, 0.3472, 0.7681], ["O", 0.153, 0.8197, 0.6322], ["Y", 0.3757, 0.7259, 0.7211], ["Mg", 0.3651, 0.7241, 0.8038], ["Mg", 0.1674, 0.2519, 0.89], ["O", 0.3542, 0.6326, 0.8402], ["Y", 0.8296, 0.6592, 0.7108], ["Mg", 0.7562, 0.9096, 0.7868], ["O", 0.6563, 0.5288, 0.6833], ["O", 0.2383, 0.3613, 0.8028], ["O", 0.972, 0.6413, 0.6816], ["Mg", 0.673, 0.6532, 0.6496], ["O", 0.1853, 0.8476, 0.9609], ["O", 0.1824, 0.7211, 0.7305], ["O", 0.123, 0.8197, 0.904], ["Mg", 0.6752, 0.6791, 0.9434], ["O", 0.9642, 0.0019, 0.8065], ["O", 0.5397, 0.799, 0.779], ["Mg", 0.8826, 0.1639, 0.7568], ["O", 0.2993, 0.6554, 0.9029], ["O", 0.4912, 0.9604, 0.7311], ["Y", 0.6537, 0.1371, 0.7013], ["O", 0.169, 0.3355, 0.9629], ["Mg", 0.04, 0.0163, 0.7066], ["O", 0.3293, 0.6567, 0.6332], ["Mg", 0.9953, 0.3111, 0.949], ["O", 0.8325, 0.3405, 0.6842], ["O", 0.0282, 0.7805, 0.7915], ["Mg", 0.2013, 0.4454, 0.7697], ["O", 0.1723, 0.3334, 0.6343], ["Mg", 0.1637, 0.163, 0.6542], ["Y", 0.969, 0.455, 0.7205], ["Mg", 0.4958, 0.5358, 0.7062], ["O", 0.2039, 0.8252, 0.8449], ["O", 0.4995, 0.5101, 0.9587], ["O", 0.074, 0.2352, 0.8533], ["Mg", 0.544, 0.9866, 0.7722], ["Y", 0.5634, 0.6205, 0.7699], ["O", 0.8642, 0.9738, 0.7478], ["Mg", 0.1519, 0.9408, 0.8711], ["O", 0.8409, 0.665, 0.6337], ["O", 0.3448, 0.3688, 0.6859], ["O", 0.5539, 0.1516, 0.7928], ["O", 0.5568, 0.4324, 0.7854], ["Mg", 0.133, 0.1709, 0.8198], ["O", 0.6856, 0.8228, 0.6331], ["Mg", 0.4939, 0.3375, 0.9472], ["Y", 0.9795, 0.3049, 0.6575], ["Y", 0.3666, 0.0175, 0.8211], ["O", 0.0582, 0.3293, 0.7426], ["O", 0.4654, 0.6658, 0.6844], ["O", 0.6662, 0.349, 0.6337], ["Y", 0.5203, 0.839, 0.6549], ["O", 0.8297, 0.6633, 0.9596], ["Y", 0.2887, 0.9611, 0.7158], ["Mg", 0.6971, 0.5351, 0.8197], ["O", 0.7628, 0.0862, 0.7918], ["Mg", 0.6392, 0.1965, 0.9371], ["O", 0.3053, 0.6524, 0.9606], ["O", 0.7363, 0.7268, 0.8015], ["Mg", 0.2417, 0.6904, 0.8662], ["O", 0.3312, 0.1819, 0.6325], ["O", 0.2362, 0.1151, 0.8932], ["O", 0.819, 0.166, 0.9626], ["Mg", 0.9228, 0.8125, 0.8228], ["O", 0.9032, 0.5154, 0.9081], ["O", 0.1472, 0.4868, 0.688], ["Y", 0.5029, 0.3336, 0.6617], ["O", 0.0411, 0.1734, 0.6858], ["O", 0.1334, 0.9826, 0.7391], ["Mg", 0.9995, 0.832, 0.6549], ["Mg", 0.1646, 0.7537, 0.7701], ["O", 0.5121, 0.0187, 0.9568], ["O", 0.682, 0.6612, 0.9023], ["Mg", 0.8424, 0.984, 0.6554], ["Mg", 0.837, 0.502, 0.947], ["O", 0.6449, 0.8811, 0.8631], ["Y", 0.1572, 0.6565, 0.6604], ["O", 0.3462, 0.8758, 0.7869], ["O", 0.8417, 0.5267, 0.7425], ["O", 0.3403, 0.8415, 0.6808], ["Y", 0.92, 0.3457, 0.8841], ["O", 0.6673, 0.3488, 0.962], ["O", 0.5331, 0.4657, 0.8448], ["O", 0.6766, 0.8386, 0.9599], ["O", 0.8713, 0.8566, 0.6871], ["O", 0.7918, 0.1844, 0.8527], ["Mg", 0.7429, 0.8796, 0.7145], ["Mg", 0.1857, 0.4388, 0.8362], ["Y", 0.8848, 0.6948, 0.8886], ["Y", 0.3103, 0.4958, 0.9328], ["O", 0.8344, 0.1344, 0.6328], ["O", 0.4946, 0.1023, 0.8584], ["O", 0.1671, 0.5855, 0.7895], ["O", 0.0061, 0.9961, 0.6339], ["Y", 0.4437, 0.2668, 0.8748], ["Mg", 0.1826, 0.3472, 0.7088], ["O", 0.9601, 0.9017, 0.8622], ["Y", 0.5182, 0.6374, 0.8703], ["O", 0.068, 0.5066, 0.8539]]}, "structure_after_r2scan": {"lattice_angstrom": [[9.567, 5.524, 0.0], [-9.567, 5.524, 0.0], [0.0, 0.0, 47.235]], "sites_fractional": [["Ga", 0.999, 0.4963, 0.5936], ["Ga", 0.1627, 0.828, 0.593], ["Ga", 0.0002, 0.9982, 0.5947], ["Ga", 0.167, 0.3321, 0.5946], ["Ga", 0.3324, 0.6633, 0.594], ["Ga", 0.333, 0.1703, 0.5928], ["Ga", 0.4989, 0.498, 0.5942], ["Ga", 0.6717, 0.8304, 0.5935], ["Ga", 0.5048, 0.0009, 0.5924], ["Ga", 0.6675, 0.3335, 0.5951], ["Ga", 0.8358, 0.6645, 0.5946], ["Ga", 0.8311, 0.1592, 0.5945], ["N", 0.1666, 0.6638, 0.5803], ["N", 0.3327, 0.9993, 0.5812], ["N", 0.1649, 0.1656, 0.5803], ["N", 0.3328, 0.4979, 0.5804], ["N", 0.5022, 0.8302, 0.5808], ["N", 0.5011, 0.3333, 0.5802], ["N", 0.6678, 0.6626, 0.5806], ["N", 0.8344, 0.9963, 0.5799], ["N", 0.6699, 0.1686, 0.5804], ["N", 0.8344, 0.4987, 0.5804], ["N", 0.9993, 0.8321, 0.5802], ["N", 0.9989, 0.3292, 0.581], ["Ga", 0.1666, 0.666, 0.539], ["Ga", 0.333, 0.0001, 0.5393], ["Ga", 0.1658, 0.1666, 0.5392], ["Ga", 0.3332, 0.4994, 0.5392], ["Ga", 0.5005, 0.8325, 0.5392], ["Ga", 0.5008, 0.3339, 0.5391], ["Ga", 0.667, 0.666, 0.5393], ["Ga", 0.8337, 0.9997, 0.539], ["Ga", 0.668, 0.168, 0.5392], ["Ga", 0.8333, 0.5, 0.5393], ["Ga", 0.9993, 0.8333, 0.5391], ["Ga", 0.9999, 0.3326, 0.5395], ["N", 0.0, 0.5, 0.5255], ["N", 0.1667, 0.8333, 0.5255], ["N", 0.0, 0.0, 0.5255], ["N", 0.1667, 0.3333, 0.5255], ["N", 0.3333, 0.6667, 0.5255], ["N", 0.3333, 0.1667, 0.5255], ["N", 0.5, 0.5, 0.5255], ["N", 0.6667, 0.8333, 0.5255], ["N", 0.5, 0.0, 0.5255], ["N", 0.6667, 0.3333, 0.5255], ["N", 0.8333, 0.6667, 0.5255], ["N", 0.8333, 0.1667, 0.5255], ["Ga", 0.0, 0.5, 0.484], ["Ga", 0.1667, 0.8333, 0.484], ["Ga", 0.0, 0.0, 0.484], ["Ga", 0.1667, 0.3333, 0.484], ["Ga", 0.3333, 0.6667, 0.484], ["Ga", 0.3333, 0.1667, 0.484], ["Ga", 0.5, 0.5, 0.484], ["Ga", 0.6667, 0.8333, 0.484], ["Ga", 0.5, 0.0, 0.484], ["Ga", 0.6667, 0.3333, 0.484], ["Ga", 0.8333, 0.6667, 0.484], ["Ga", 0.8333, 0.1667, 0.484], ["N", 0.1667, 0.6667, 0.4705], ["N", 0.3333, 1.0, 0.4705], ["N", 0.1667, 0.1667, 0.4705], ["N", 0.3333, 0.5, 0.4705], ["N", 0.5, 0.8333, 0.4705], ["N", 0.5, 0.3333, 0.4705], ["N", 0.6667, 0.6667, 0.4705], ["N", 0.8333, 1.0, 0.4705], ["N", 0.6667, 0.1667, 0.4705], ["N", 0.8333, 0.5, 0.4705], ["N", 0.0, 0.8333, 0.4705], ["N", 1.0, 0.3333, 0.4705], ["Ga", 0.1667, 0.6667, 0.429], ["Ga", 0.3333, 1.0, 0.429], ["Ga", 0.1667, 0.1667, 0.429], ["Ga", 0.3333, 0.5, 0.429], ["Ga", 0.5, 0.8333, 0.429], ["Ga", 0.5, 0.3333, 0.429], ["Ga", 0.6667, 0.6667, 0.429], ["Ga", 0.8333, 1.0, 0.429], ["Ga", 0.6667, 0.1667, 0.429], ["Ga", 0.8333, 0.5, 0.429], ["Ga", 0.0, 0.8333, 0.429], ["Ga", 1.0, 0.3333, 0.429], ["N", 0.0, 0.5, 0.4155], ["N", 0.1667, 0.8333, 0.4155], ["N", 0.0, 0.0, 0.4155], ["N", 0.1667, 0.3333, 0.4155], ["N", 0.3333, 0.6667, 0.4155], ["N", 0.3333, 0.1667, 0.4155], ["N", 0.5, 0.5, 0.4155], ["N", 0.6667, 0.8333, 0.4155], ["N", 0.5, 0.0, 0.4155], ["N", 0.6667, 0.3333, 0.4155], ["N", 0.8333, 0.6667, 0.4155], ["N", 0.8333, 0.1667, 0.4155], ["Ga", 0.0, 0.5, 0.3741], ["Ga", 0.1667, 0.8333, 0.3741], ["Ga", 0.0, 0.0, 0.3741], ["Ga", 0.1667, 0.3333, 0.3741], ["Ga", 0.3333, 0.6667, 0.3741], ["Ga", 0.3333, 0.1667, 0.3741], ["Ga", 0.5, 0.5, 0.3741], ["Ga", 0.6667, 0.8333, 0.3741], ["Ga", 0.5, 0.0, 0.3741], ["Ga", 0.6667, 0.3333, 0.3741], ["Ga", 0.8333, 0.6667, 0.3741], ["Ga", 0.8333, 0.1667, 0.3741], ["N", 0.1667, 0.6667, 0.3605], ["N", 0.3333, 1.0, 0.3605], ["N", 0.1667, 0.1667, 0.3605], ["N", 0.3333, 0.5, 0.3605], ["N", 0.5, 0.8333, 0.3605], ["N", 0.5, 0.3333, 0.3605], ["N", 0.6667, 0.6667, 0.3605], ["N", 0.8333, 1.0, 0.3605], ["N", 0.6667, 0.1667, 0.3605], ["N", 0.8333, 0.5, 0.3605], ["N", 0.0, 0.8333, 0.3605], ["N", 1.0, 0.3333, 0.3605], ["H", 0.3333, 1.0, 0.3389], ["H", 0.1667, 0.1667, 0.3389], ["H", 0.3333, 0.5, 0.3389], ["H", 0.5, 0.8333, 0.3389], ["H", 0.6667, 0.6667, 0.3389], ["H", 0.6667, 0.1667, 0.3389], ["H", 0.8333, 0.5, 0.3389], ["H", 0.0, 0.8333, 0.3389], ["H", 1.0, 0.3333, 0.3389], ["Ga", 0.0023, 0.5014, 0.0005], ["Ga", 0.1709, 0.8371, 0.9992], ["Ga", 0.9986, 0.0015, 0.0073], ["Ga", 0.1696, 0.3366, 0.0008], ["Ga", 0.3303, 0.6681, 0.9985], ["Ga", 0.3313, 0.1668, 0.0006], ["Ga", 0.4984, 0.5045, 0.999], ["Ga", 0.6647, 0.8338, 0.9986], ["Ga", 0.4989, 0.0025, 0.9963], ["Ga", 0.6665, 0.3352, 0.001], ["Ga", 0.8333, 0.6684, 0.9985], ["Ga", 0.8298, 0.1683, 0.0011], ["N", 0.1657, 0.6694, 0.0138], ["N", 0.3359, 0.0027, 0.0133], ["N", 0.1661, 0.168, 0.0147], ["N", 0.3351, 0.5043, 0.0138], ["N", 0.4991, 0.8364, 0.012], ["N", 0.4989, 0.3374, 0.0132], ["N", 0.6671, 0.6687, 0.0128], ["N", 0.8305, 0.0, 0.014], ["N", 0.6625, 0.1668, 0.0137], ["N", 0.8347, 0.5031, 0.0134], ["N", 0.0006, 0.8342, 0.013], ["N", 0.9999, 0.3338, 0.0141], ["Ga", 0.167, 0.6669, 0.0547], ["Ga", 0.3348, 0.0002, 0.0544], ["Ga", 0.1684, 0.1686, 0.056], ["Ga", 0.3344, 0.5016, 0.0547], ["Ga", 0.4993, 0.8341, 0.0537], ["Ga", 0.5002, 0.3347, 0.0546], ["Ga", 0.6665, 0.6667, 0.0542], ["Ga", 0.8308, 0.9997, 0.0557], ["Ga", 0.6647, 0.1659, 0.0547], ["Ga", 0.8337, 0.5004, 0.0547], ["Ga", 0.0002, 0.8311, 0.0552], ["Ga", 0.0001, 0.3338, 0.055], ["N", 0.0, 0.5, 0.0685], ["N", 0.1667, 0.8333, 0.0685], ["N", 0.0, 0.0, 0.0685], ["N", 0.1667, 0.3333, 0.0685], ["N", 0.3333, 0.6667, 0.0685], ["N", 0.3333, 0.1667, 0.0685], ["N", 0.5, 0.5, 0.0685], ["N", 0.6667, 0.8333, 0.0685], ["N", 0.5, 0.0, 0.0685], ["N", 0.6667, 0.3333, 0.0685], ["N", 0.8333, 0.6667, 0.0685], ["N", 0.8333, 0.1667, 0.0685], ["Ga", 0.0, 0.5, 0.11], ["Ga", 0.1667, 0.8333, 0.11], ["Ga", 0.0, 0.0, 0.11], ["Ga", 0.1667, 0.3333, 0.11], ["Ga", 0.3333, 0.6667, 0.11], ["Ga", 0.3333, 0.1667, 0.11], ["Ga", 0.5, 0.5, 0.11], ["Ga", 0.6667, 0.8333, 0.11], ["Ga", 0.5, 0.0, 0.11], ["Ga", 0.6667, 0.3333, 0.11], ["Ga", 0.8333, 0.6667, 0.11], ["Ga", 0.8333, 0.1667, 0.11], ["N", 0.1667, 0.6667, 0.1235], ["N", 0.3333, 1.0, 0.1235], ["N", 0.1667, 0.1667, 0.1235], ["N", 0.3333, 0.5, 0.1235], ["N", 0.5, 0.8333, 0.1235], ["N", 0.5, 0.3333, 0.1235], ["N", 0.6667, 0.6667, 0.1235], ["N", 0.8333, 1.0, 0.1235], ["N", 0.6667, 0.1667, 0.1235], ["N", 0.8333, 0.5, 0.1235], ["N", 0.0, 0.8333, 0.1235], ["N", 1.0, 0.3333, 0.1235], ["Ga", 0.1667, 0.6667, 0.165], ["Ga", 0.3333, 1.0, 0.165], ["Ga", 0.1667, 0.1667, 0.165], ["Ga", 0.3333, 0.5, 0.165], ["Ga", 0.5, 0.8333, 0.165], ["Ga", 0.5, 0.3333, 0.165], ["Ga", 0.6667, 0.6667, 0.165], ["Ga", 0.8333, 1.0, 0.165], ["Ga", 0.6667, 0.1667, 0.165], ["Ga", 0.8333, 0.5, 0.165], ["Ga", 0.0, 0.8333, 0.165], ["Ga", 1.0, 0.3333, 0.165], ["N", 0.0, 0.5, 0.1785], ["N", 0.1667, 0.8333, 0.1785], ["N", 0.0, 0.0, 0.1785], ["N", 0.1667, 0.3333, 0.1785], ["N", 0.3333, 0.6667, 0.1785], ["N", 0.3333, 0.1667, 0.1785], ["N", 0.5, 0.5, 0.1785], ["N", 0.6667, 0.8333, 0.1785], ["N", 0.5, 0.0, 0.1785], ["N", 0.6667, 0.3333, 0.1785], ["N", 0.8333, 0.6667, 0.1785], ["N", 0.8333, 0.1667, 0.1785], ["Ga", 0.0, 0.5, 0.2199], ["Ga", 0.1667, 0.8333, 0.2199], ["Ga", 0.0, 0.0, 0.2199], ["Ga", 0.1667, 0.3333, 0.2199], ["Ga", 0.3333, 0.6667, 0.2199], ["Ga", 0.3333, 0.1667, 0.2199], ["Ga", 0.5, 0.5, 0.2199], ["Ga", 0.6667, 0.8333, 0.2199], ["Ga", 0.5, 0.0, 0.2199], ["Ga", 0.6667, 0.3333, 0.2199], ["Ga", 0.8333, 0.6667, 0.2199], ["Ga", 0.8333, 0.1667, 0.2199], ["N", 0.1667, 0.6667, 0.2335], ["N", 0.3333, 1.0, 0.2335], ["N", 0.1667, 0.1667, 0.2335], ["N", 0.3333, 0.5, 0.2335], ["N", 0.5, 0.8333, 0.2335], ["N", 0.5, 0.3333, 0.2335], ["N", 0.6667, 0.6667, 0.2335], ["N", 0.8333, 1.0, 0.2335], ["N", 0.6667, 0.1667, 0.2335], ["N", 0.8333, 0.5, 0.2335], ["N", 0.0, 0.8333, 0.2335], ["N", 1.0, 0.3333, 0.2335], ["H", 0.3333, 1.0, 0.2551], ["H", 0.1667, 0.1667, 0.2551], ["H", 0.3333, 0.5, 0.2551], ["H", 0.5, 0.8333, 0.2551], ["H", 0.6667, 0.6667, 0.2551], ["H", 0.6667, 0.1667, 0.2551], ["H", 0.8333, 0.5, 0.2551], ["H", 0.0, 0.8333, 0.2551], ["H", 1.0, 0.3333, 0.2551], ["O", 0.3592, 0.5274, 0.7411], ["Mg", 0.6823, 0.9958, 0.9424], ["Mg", 0.8345, 0.4926, 0.6536], ["O", 0.4668, 0.1484, 0.6883], ["Y", 0.1485, 0.675, 0.9329], ["Y", 0.0059, 0.5959, 0.8192], ["O", 0.7688, 0.2412, 0.7393], ["Y", 0.2944, 0.0258, 0.9307], ["O", 0.9949, 0.4896, 0.633], ["O", 0.0719, 0.3379, 0.9108], ["O", 0.5056, 0.9975, 0.631], ["O", 0.3263, 0.1753, 0.9623], ["O", 0.3641, 0.4167, 0.8932], ["O", 0.7998, 0.4126, 0.8065], ["O", 0.7196, 0.1257, 0.9093], ["O", 0.6534, 0.6865, 0.7293], ["O", 0.994, 0.4887, 0.9611], ["O", 0.2972, 0.168, 0.8302], ["Mg", 0.7202, 0.2061, 0.8166], ["O", 0.4968, 0.505, 0.6335], ["Mg", 0.0068, 0.9327, 0.77], ["O", 0.1675, 0.9897, 0.68], ["O", 0.4993, 0.2247, 0.9155], ["Y", 0.8549, 0.023, 0.8488], ["Mg", 0.4061, 0.3521, 0.8124], ["O", 0.8582, 0.632, 0.844], ["Mg", 0.3337, 0.4981, 0.6546], ["Y", 0.3347, 0.0029, 0.6508], ["Mg", 0.6189, 0.0445, 0.8741], ["O", 0.6947, 0.9757, 0.6858], ["Y", 0.6839, 0.3466, 0.7677], ["O", 0.1533, 0.8195, 0.6325], ["Y", 0.3845, 0.7337, 0.7227], ["Mg", 0.3629, 0.7224, 0.8033], ["Mg", 0.166, 0.2525, 0.8896], ["O", 0.3538, 0.6322, 0.84], ["Y", 0.8278, 0.6589, 0.711], ["Mg", 0.7527, 0.9083, 0.7863], ["O", 0.654, 0.5295, 0.6835], ["O", 0.2376, 0.362, 0.8025], ["O", 0.9706, 0.6376, 0.6826], ["Mg", 0.6733, 0.6532, 0.6495], ["O", 0.1844, 0.8492, 0.9608], ["O", 0.19, 0.7288, 0.7306], ["O", 0.1183, 0.8187, 0.9042], ["Mg", 0.6752, 0.6783, 0.9432], ["O", 0.9606, 0.0022, 0.8064], ["O", 0.534, 0.7964, 0.7773], ["Mg", 0.8795, 0.1625, 0.7565], ["O", 0.2942, 0.6547, 0.9029], ["O", 0.4937, 0.9674, 0.7315], ["Y", 0.6531, 0.1377, 0.7009], ["O", 0.1679, 0.3357, 0.9627], ["Mg", 0.041, 0.017, 0.7067], ["O", 0.3285, 0.6575, 0.6334], ["Mg", 0.9941, 0.3105, 0.9487], ["O", 0.8307, 0.3388, 0.6835], ["O", 0.0276, 0.7829, 0.7914], ["Mg", 0.1979, 0.4442, 0.7695], ["O", 0.1721, 0.3332, 0.634], ["Mg", 0.1637, 0.1633, 0.6543], ["Y", 0.9654, 0.4528, 0.7199], ["Mg", 0.4924, 0.5355, 0.7062], ["O", 0.2001, 0.823, 0.845], ["O", 0.4983, 0.5099, 0.9585], ["O", 0.0709, 0.2358, 0.8532], ["Mg", 0.5428, 0.9886, 0.7726], ["Y", 0.5597, 0.6181, 0.7695], ["O", 0.864, 0.9733, 0.7478], ["Mg", 0.1477, 0.9384, 0.871], ["O", 0.8415, 0.6654, 0.6338], ["O", 0.3426, 0.3678, 0.6858], ["O", 0.5499, 0.153, 0.793], ["O", 0.5558, 0.4315, 0.7849], ["Mg", 0.1294, 0.1715, 0.8198], ["O", 0.685, 0.8227, 0.6332], ["Mg", 0.4913, 0.3365, 0.9468], ["Y", 0.9795, 0.3057, 0.6572], ["Y", 0.3609, 0.0158, 0.821], ["O", 0.0551, 0.3282, 0.7423], ["O", 0.4615, 0.6659, 0.6849], ["O", 0.6662, 0.3512, 0.6335], ["Y", 0.5191, 0.8386, 0.6554], ["O", 0.8287, 0.6613, 0.9595], ["Y", 0.2908, 0.9641, 0.7164], ["Mg", 0.695, 0.5335, 0.8192], ["O", 0.7559, 0.0838, 0.791], ["Mg", 0.6348, 0.1938, 0.9365], ["O", 0.3038, 0.6522, 0.9606], ["O", 0.7317, 0.7263, 0.8016], ["Mg", 0.2399, 0.6888, 0.8658], ["O", 0.3309, 0.1819, 0.6325], ["O", 0.2319, 0.1141, 0.8929], ["O", 0.8204, 0.1641, 0.9627], ["Mg", 0.9187, 0.8117, 0.8225], ["O", 0.8948, 0.51, 0.9072], ["O", 0.1427, 0.4825, 0.6877], ["Y", 0.5026, 0.3347, 0.6617], ["O", 0.0394, 0.1723, 0.6856], ["O", 0.1371, 0.9895, 0.7395], ["Mg", 0.9998, 0.8328, 0.655], ["Mg", 0.1642, 0.7548, 0.7701], ["O", 0.5128, 0.0175, 0.957], ["O", 0.6803, 0.6601, 0.9021], ["Mg", 0.8428, 0.9843, 0.6556], ["Mg", 0.834, 0.4994, 0.9466], ["O", 0.642, 0.8791, 0.8627], ["Y", 0.1583, 0.6575, 0.6614], ["O", 0.3453, 0.8757, 0.7873], ["O", 0.8402, 0.526, 0.7422], ["O", 0.3424, 0.8443, 0.6811], ["Y", 0.9194, 0.3449, 0.8833], ["O", 0.6644, 0.3466, 0.9617], ["O", 0.5303, 0.4624, 0.8443], ["O", 0.6786, 0.8385, 0.9599], ["O", 0.872, 0.8565, 0.6871], ["O", 0.7885, 0.1824, 0.8523], ["Mg", 0.7443, 0.8801, 0.7144], ["Mg", 0.1857, 0.4392, 0.8361], ["Y", 0.8819, 0.6929, 0.8882], ["Y", 0.3082, 0.4965, 0.9324], ["O", 0.8344, 0.134, 0.6328], ["O", 0.4902, 0.0995, 0.8581], ["O", 0.1648, 0.5853, 0.7893], ["O", 0.0064, 0.9967, 0.6338], ["Y", 0.4404, 0.2652, 0.8743], ["Mg", 0.1806, 0.3469, 0.7088], ["O", 0.9562, 0.8993, 0.8621], ["Y", 0.5172, 0.6348, 0.8696], ["O", 0.0668, 0.5058, 0.8534]]}, "definitions": "The barrier for holes is the channel's valence edge less the insulator's, and that for electrons is the insulator's conduction edge less the channel's. By our own rule, the glass's valence edge passes over one filled level for every 20 anions, which in oxides usually puts it 0.2 to 0.7 eV under the highest, and with nitrogen can put it further. Its conduction edge passes over up to as many empty levels that are spread over fewer than ten atoms.", "notes_on_the_results": {"known_limit": "Against 12 measured cases on GaN and SiC, ten of this method's conduction edges were within about 0.8 eV, as often high as low. MgO's was about 3 eV too low, and that of an oxide of Al and Ti 1.5 eV too high. So a change in the barrier for electrons between insulators was no better than predicting none. "}, "run_times": ["r²SCAN and HSE06 on the channel's crystal (4 atoms): 11 s on 16 vCPUs (Intel Xeon).", "melt, quench and vibrations of the glass with PET-MAD, 6 runs (110 atoms): 3,032 to 3,095 s each on 4 vCPUs (AMD EPYC).", "r²SCAN relaxation of the glass in the DFT code, 6 runs (110 atoms): 83 to 278 s each on 16 vCPUs (AMD EPYC, Intel Xeon).", "levels of the glass in the DFT code, once with HSE06 and twice with dielectric-dependent PBE0, 6 runs (110 atoms): 227 to 669 s each on 16 vCPUs (AMD EPYC, Intel Xeon).", "melt and quench of the insulator on the channel with PET-MAD, 10 runs (298 atoms): 686 to 2,311 s each on 16 vCPUs (AMD EPYC, Intel Xeon).", "r²SCAN relaxation of the stack in the DFT code, 10 runs (388 atoms): 307 to 519 s each on 16 vCPUs (AMD EPYC, Intel Xeon)."]}